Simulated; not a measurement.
{"formula": "AgGeTaO5", "space_group": "C2/c", "property": "electronic permittivity and Born charges", "method": {"name": "HSE06 perturbation theory, with the ions held, on the structure from r²SCAN", "program": "dft", "known_error": "In our tests of HSE06 on 19 crystals without moments, the electronic permittivity was typically 2% from the measured one, and at worst 35% too low."}, "notes": ["The indices and the reflectance, at normal incidence, hold well below the gap and above the vibrations, and the polarisability is by Clausius and Mossotti's relation. A single permittivity is a mean over directions, and the single index and the reflectance follow from the mean electronic permittivity. The principal indices are listed lowest first, and the birefringence is their spread.", "Tensors have x along a and y in the plane of a and b, and a Born tensor is that of the atom at its site's listed position, with a row for each direction of the field. An element's sites are numbered in the structure's order.", "The structure's stability wasn't tested in HSE06.", "The values leave out spin–orbit coupling.", "The remaining notes are on the crystal's structure and ground state.", "r²SCAN puts Cu's and Ag's filled d levels too high, so such a compound's gap is typically 0.8 to 1.5 eV too narrow, and can close."], "structure": {"cell": {"a": 6.909, "b": 9.01, "c": 7.466, "beta": 115.14}, "sites": [["Ag", "4e", 0, 0.3285, 0.25], ["Ge", "4e", 0, 0.6841, 0.25], ["Ta", "4a", 0, 0, 0], ["O", "4e", 0, 0.0629, 0.25], ["O", "8f", 0.0953, 0.2036, 0.6129], ["O", "8f", 0.199, 0.4345, 0.9091]], "relaxed_in": "r²SCAN", "starting_structure": "a calculated one from the Open Quantum Materials Database"}, "values": {"electronic_permittivity": 3.97, "refractive_index": 1.99, "principal_refractive_indices": [1.962, 1.976, 2.037], "birefringence": 0.076, "reflectance_below_the_gap": 0.11, "electronic_polarisability_Å3_per_formula_unit": 12.5, "electronic_permittivity_tensor": [[3.86, 0, -0.07], [0, 3.91, 0], [-0.07, 0, 4.13]], "born_charges_e": [{"site": "Ag", "mean": 1.42, "tensor": [[1.45, 0, 0.2], [0, 1.54, 0], [0.25, 0, 1.26]]}, {"site": "Ge", "mean": 3.91, "tensor": [[3.75, 0, 0.68], [0, 4.33, 0], [-0.19, 0, 3.64]]}, {"site": "Ta", "mean": 7.32, "tensor": [[6.93, 0.34, -1.1], [0.66, 6.45, -0.04], [-0.08, 0.58, 8.58]]}, {"site": "O1", "mean": -3.05, "tensor": [[-2.0, 0, 1.97], [0, -1.72, 0], [1.89, 0, -5.42]]}, {"site": "O2", "mean": -2.34, "tensor": [[-1.77, 0.26, 0.22], [0.07, -3.17, -0.92], [0.17, -0.98, -2.08]]}, {"site": "O3", "mean": -2.46, "tensor": [[-3.3, -0.87, -1.09], [-1.01, -2.13, -0.48], [-1.11, -0.48, -1.95]]}]}, "ground_state": {"method": "r²SCAN", "program": "dft", "energy_above_hull_meV_per_atom": 9, "magnetic_order": "none"}, "run_times": {"this_property": ["HSE06 single point (16 atoms, 3×3×3 k-mesh): 17 s on 16 vCPUs (AMD EPYC).", "HSE06 DFPT permittivity and Born charges with their ground state (16 atoms, 3×3×3 k-mesh, further k-points of its own for the field's response): 94 s on 16 vCPUs (AMD EPYC).", "Together these used 30 vCPU-minutes."]}}